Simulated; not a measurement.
{"formula": "C4H12N2O10P2V2", "space_group": "P2_1/c", "property": "effective masses", "method": {"name": "r²SCAN+U+rVV10 without spin–orbit coupling or phonons, as the bare bands' conductivity masses, averaged over each edge's carriers at 300 K", "program": "The DFT code and BoltzTraP2 26.3.1"}, "notes": ["The layers lie in the bc plane.", "A carrier's mass is the harmonic mean over directions.", "The distance to the next band is the least at one k-point, among the states within 0.1 eV of the edge.", "The moments are held in their order, which a real crystal may have lost at 300 K. Another order, even of nearly the same energy, can halve or double a heavy mass.", "Values are capped at 50 mₑ. A heavier mass is only rough, and the interpolation's noise can make it far too light.", "These masses can depend strongly on the U, and with the same U two codes differed by a quarter in one of our tests. Real carriers in such a crystal may hop as small polarons, which are left out.", "Coordinates of k are in the reciprocal axes of the conventional cell.", "The remaining notes are on the crystal's structure and ground state.", "r²SCAN+U+rVV10 can choose the wrong magnetic order, or give one to a crystal that really has none.", "A U can give moments to a compound with one d electron that really has none, as it does the metal SrVO₃, and VO₂, whose ions really pair."], "caution": "Some of these results are doubtful; see the notes after them.", "values": {"electron_mass_mₑ": "over 50", "electron_masses_by_direction_mₑ": {"along b": "over 50", "along a": "over 50", "normal to the ab plane": "over 50"}, "electron_mass_within_layers_mₑ": "over 50", "electron_density_of_states_mass_mₑ": 23, "effective_density_of_conduction_states_at_300_K_per_cm3": 2.7e+21, "conduction_bottom_at": "Γ", "distance_to_the_next_conduction_band_of_its_spin_eV": 0.0, "hole_mass_mₑ": 10, "hole_masses_by_direction_mₑ": {"along b": 3.7, "along c": 45, "normal to the bc plane": "over 50"}, "hole_mass_within_layers_mₑ": 6.9, "hole_density_of_states_mass_mₑ": 11, "effective_density_of_valence_states_at_300_K_per_cm3": 8.6e+20, "valence_top_at": "zone-boundary point k = (0, 0, 0.5)", "distance_to_the_next_valence_band_of_its_spin_eV": 0.08}, "structure": {"cell": {"a": 8.813, "b": 8.188, "c": 8.449, "beta": 111.23}, "sites": [["N", "4e", 0.1388, 0.0695, 0.4745], ["H", "4e", 0.0329, 0.6662, 0.2495], ["H", "4e", 0.0517, 0.7342, 0.0576], ["H", "4e", 0.129, 0.1101, 0.7144], ["H", "4e", 0.1738, 0.5196, 0.9079], ["H", "4e", 0.2252, 0.162, 0.4928], ["H", "4e", 0.2724, 0.5389, 0.2091], ["V", "4e", 0.3398, 0.0374, 0.1758], ["C", "4e", 0.0289, 0.6288, 0.1248], ["C", "4e", 0.15, 0.0065, 0.6439], ["P", "4e", 0.4424, 0.7334, 0.9795], ["O", "4e", 0.1617, 0.1093, 0.1419], ["O", "4e", 0.3215, 0.6501, 0.821], ["O", "4e", 0.3556, 0.6138, 0.5095], ["O", "4e", 0.3981, 0.2173, 0.0425], ["O", "4e", 0.4833, 0.6151, 0.1306]], "relaxed_in": "r²SCAN+U+rVV10 (U = 1 eV on V)", "starting_structure": "a measured one from the Crystallography Open Database"}, "ground_state": {"method": "r²SCAN+U+rVV10", "program": "dft", "energy_above_hull_meV_per_atom": 95, "magnetic_order": "antiferromagnetic", "kind_of_order_is_decided_in_this_method": false}, "notes_on_the_results": {"notes": ["The conduction band comes within 0.02 eV of its bottom at the zone-boundary point k = (0, 0, 0.5) too.", "Electrons, whose edge lies at Γ: 72 mₑ along b, 170 along a and 730 normal to the ab plane, with a harmonic mean of 140. Within the layers the mass runs from 72 mₑ along b to 490 along c, with a harmonic mean of 130. Their band comes within 0.02 eV of that edge at the zone-boundary point k = (0, 0, 0.5), where the gap counts as direct. Their density-of-states mass, with all bands and valleys, is 22.8 mₑ. At the edge's own wavevector, the next band of its spin lies 0.05 eV higher. Among the states within 0.1 eV of the edge, that vertical distance falls to zero.", "Holes, whose edge lies at the zone-boundary point k = (0, 0, 0.5): 3.73 mₑ along b, 44.9 along c and over 3500 normal to the bc plane, with a harmonic mean of 10.3. Within the layers the mass runs from 3.73 mₑ along b to 44.9 along c, with a harmonic mean of 6.88. Their density-of-states mass, with all bands and valleys, is 10.6 mₑ. At the edge's own wavevector, the next band of its spin lies 0.31 eV lower. Among the states within 0.1 eV of the edge, that vertical distance falls to about 0.08 eV.", "The gap of these bands, 2.25 eV, is well under HSE06's, 3.94, but HSE06 can overstate the gaps of such compounds, so either may be the nearer.", "The remaining notes are on the crystal's structure and ground state.", "The magnetic order is undecided, since the lowest states are too close to rank with confidence.", "The gap depends on the order: in r²SCAN+U+rVV10 and on the same k-points, another state, with a net moment of 0.5 μB per formula unit, has a gap that is 0.09 eV narrower."], "on_the_method": {"known_error": "We have no test on magnets or on bands as narrow as its electrons' and holes', whose masses depend strongly on the functional and the U, and whose real carriers often hop as small polarons."}}, "run_times": {"this_property": ["r²SCAN+U+rVV10 single point with band energies, 6 runs (64 atoms, 72 k-points, spin-polarised): from 60 s (bands at 32 k-points) to 8.5 min (bands at 320 k-points) on 16 vCPUs (AMD EPYC), summing to 28 min.", "BoltzTraP2, band interpolation and Boltzmann transport (64 atoms, 8 bands, 368 irreducible k-points): 4 s on 4 vCPUs (Intel Xeon).", "Together these used 7.3 vCPU-hours."]}}